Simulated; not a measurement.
{"material": "Fm-3m LaSb(100) on R-3m Ti₅Al₂C₃(0001)", "family": "joints between two conductors", "design": {"substrate": "Ti5Al2C3", "film": "LaSb", "fit": 1}, "method": "One abrupt interface between two stoichiometric slabs in vacuum, at 0 K, with the film strained to the substrate. Indices are on the axes of each space group's standard setting. Each crystal was relaxed beforehand in r²SCAN+rVV10 in VASP. The learned potential PET-MAD ranked its faces and endings, and with D3 chose the arrangement, and but for magnetic metals and some other magnets set the film's thinning and inner displacements and each slab's far face, which DFT holds as they are. r²SCAN+rVV10 in our DFT code (PAW, 480 eV, dipole correction) relaxed up to 6 Å on each side of the interface, and the same atoms of each slab alone, for up to three pairs of endings. The values are those of the pair with the highest work of separation less the cost of its two cuts, which is the potential's less what the bare slabs gain in DFT.", "check_against_measurements": {"summary": "The works were compared with published values for 30 pairs. The 6 pairs of solid elements, whose values rest on estimated surface energies, were 0.27 J/m² off (root mean square), but the 24 of a metal on a carbide, nitride or boride, mostly measured as liquid drops and then raised by 28% (the median by which the solid metals' calculated surface energies exceed their liquids' measured surface tensions), were 1.3 J/m² too high on average, and their differences hardly beat predicting none (1.15 against 1.26 J/m²). The work functions of 41 faces, nearly all of elements, were 0.31 eV off, and 0.11 eV too low on average. Works between other compounds, and the distance, are unchecked. About a fifth of the library was added after this comparison: most of its magnets, ordered alloys and semimetals, every crystal of over 24 atoms, and those with Pr, Nd or a noble gas.", "properties": {"work of separation": {"bar": "missed, with an error in a change of 1.18 J/m², against a bar of 0.45 and 1.44 for predicting no change", "least_change_taken_as_resolved": "1.45 J/m²"}, "contact potential": {"bar": "missed, with an error in a change of 0.41 eV, against a bar of 0.30 and 0.82 for predicting no change", "least_change_taken_as_resolved": "0.45 eV"}}}, "warnings": ["Nothing tests how far the two crystals would react in time, or whether this interface could be grown. Other faces, endings or oxygen contents can give very different values."], "caution": "Some of these results are doubtful; see the notes after them.", "substrate": {"formula": "Ti5Al2C3", "space_group": "R-3m", "lattice_lengths_A": [3.061, 3.061, 48.44], "face": "(0001)", "cells_in_the_ending": 1, "outer_planes_before_relaxing": "Ti, C at 1.1 Å, Ti at 2.4 Å", "on_the_relaxed_bare_face": "each element's outermost atom lies at a depth of 0.0 Å for Ti, 1.0 Å for C and 7.0 Å for Al", "bare_work_function_eV": 4.82}, "film": {"formula": "LaSb", "space_group": "Fm-3m", "lattice_lengths_A": [6.539, 6.539, 6.539], "face": "(100)", "cells_in_the_ending": 1, "outer_planes_before_relaxing": "LaSb, LaSb at 3.3 Å", "on_the_relaxed_bare_face": "each element's outermost atom lies at a depth of 0.0 Å for Sb and 0.1 Å for La", "note": "The lattice lengths are the unstrained crystal's, and the bare levels the strained film's.", "bare_work_function_eV": 3.75}, "fit": "6 cells of LaSb(100) on 15 of Ti₅Al₂C₃(0001), with [01-1] along [1-210], in 121.7 Å² and 198 atoms; the film is strained by −0.7% and −4.4% in the plane and +0.6% along its normal", "values": {"work_of_separation_J_per_m2": 2.26, "shortest_distance_across_A": 2.73, "contact_potential_eV": -1.08}, "standard_errors": {}, "definitions": {"work_of_separation_J_per_m2": "The energy to part the interface into two relaxed slabs, with the film still strained.", "shortest_distance_across_A": "The shortest distance between an atom of the substrate and one of the film.", "contact_potential_eV": "The film's work function less the substrate's, on the bare faces that join."}, "search": ["the learned potential PET-MAD, with D3's dispersion, relaxed 30 placings of 3 pairs of endings, and has a work of separation of 2.58 J/m² for this one", "Ti₅Al₂C₃ ends, before relaxing and in one cell of its face, in Ti, C at 1.1 Å, Ti at 2.4 Å", "LaSb ends, before relaxing and in one cell of its face, in LaSb, LaSb at 3.3 Å"], "other_endings": ["in the same DFT with Ti₅Al₂C₃ ending in Al, Ti at 2.3 Å, which ranks 1.16 J/m² behind: contact potential −0.63 eV and work of separation 1.13 J/m², with a bare work function of 4.38 eV for Ti₅Al₂C₃ and Sb–Al nearest across (its joined cell's furthest atom, of Sb, moved 0.55 Å)", "in the same DFT with Ti₅Al₂C₃ ending in Al, Ti at 2.3 Å, which ranks 1.17 J/m² behind: contact potential −0.54 eV and work of separation 1.09 J/m², with a bare work function of 4.29 eV for Ti₅Al₂C₃ and Sb–Al nearest across (its joined cell's furthest atom, of Sb, moved 0.60 Å)"], "bonding": "shortest distance across 2.73 Å (Sb–Ti, the film's atom first); contacts within 1.17 times their covalent radii and 0.7 Å of both atoms' shortest: Sb–Ti 14.8 per nm² at 2.73–3.45 Å, La–Ti 9.0 per nm² at 2.83–3.59 Å", "structure": {"cell_A": [[-9.183, 0.0, 0.0], [4.591, -13.254, 0.0], [0.0, 0.0, 40.32]], "symbols": "Al Ti C Ti Al Ti C Ti C Ti Al Ti C Ti Al Ti C Ti C Ti Al Ti C Ti Al Ti C Ti C Ti Al Ti C Ti Al Ti C Ti C Ti Al Ti C Ti Al Ti C Ti C Ti Al Ti C Ti Al Ti C Ti C Ti Al Ti C Ti Al Ti C Ti C Ti Al Ti C Ti Al Ti C Ti C Ti Al Ti C Ti Al Ti C Ti C Ti Al Ti C Ti Al Ti C Ti C Ti Al Ti C Ti Al Ti C Ti C Ti Al Ti C Ti Al Ti C Ti C Ti Al Ti C Ti Al Ti C Ti C Ti Al Ti C Ti Al Ti C Ti C Ti Al Ti C Ti Al Ti C Ti C Ti La Sb La Sb La Sb La Sb La Sb La Sb La Sb La Sb La Sb La Sb La Sb La Sb La Sb La Sb La Sb La Sb La Sb La Sb La Sb La Sb La Sb La Sb La Sb La Sb", "substrate_atoms": 150, "positions_from_the_learned_potential_A": [[-1.52, -9.72, 6.94], [-3.06, -10.6, 9.17], [-3.06, -8.84, 10.33], [-1.53, -9.72, 11.48], [-3.06, -10.6, 13.73], [-1.53, -9.72, 16.01], [-3.06, -8.83, 17.08], [-3.08, -10.6, 18.35], [-1.53, -9.71, 19.59], [-3.01, -8.85, 20.69], [-3.06, -7.07, 6.94], [-4.59, -7.95, 9.17], [-4.59, -6.19, 10.33], [-3.06, -7.07, 11.48], [-4.59, -7.95, 13.73], [-3.06, -7.07, 16.01], [-4.59, -6.19, 17.08], [-4.6, -7.96, 18.39], [-3.05, -7.05, 19.69], [-4.59, -6.19, 20.7], [-4.59, -4.42, 6.94], [-6.12, -5.3, 9.17], [-6.12, -3.54, 10.33], [-4.59, -4.42, 11.48], [-6.12, -5.3, 13.73], [-4.59, -4.42, 16.01], [-6.12, -3.54, 17.07], [-6.12, -5.33, 18.36], [-4.58, -4.43, 19.64], [-6.12, -3.58, 20.67], [-6.12, -1.77, 6.94], [-7.65, -2.65, 9.17], [-7.65, -0.88, 10.33], [-6.12, -1.77, 11.48], [-7.65, -2.65, 13.73], [-6.12, -1.77, 16.01], [-7.66, -0.88, 17.07], [-7.66, -2.65, 18.35], [-6.12, -1.81, 19.61], [-7.6, -0.88, 20.67], [1.54, -9.72, 6.94], [0.0, -10.6, 9.17], [0.0, -8.84, 10.33], [1.53, -9.72, 11.48], [0.0, -10.6, 13.73], [1.53, -9.72, 16.01], [0.0, -8.83, 17.08], [0.02, -10.6, 18.36], [1.53, -9.73, 19.7], [-0.05, -8.85, 20.69], [0.01, -7.07, 6.94], [-1.53, -7.95, 9.17], [-1.53, -6.19, 10.33], [0.0, -7.07, 11.48], [-1.53, -7.95, 13.73], [-0.0, -7.07, 16.01], [-1.53, -6.18, 17.07], [-1.53, -7.93, 18.37], [-0.01, -7.06, 19.69], [-1.53, -6.12, 20.71], [-1.52, -4.42, 6.94], [-3.06, -5.3, 9.17], [-3.06, -3.54, 10.33], [-1.53, -4.42, 11.48], [-3.06, -5.3, 13.73], [-1.53, -4.42, 16.01], [-3.06, -3.53, 17.08], [-3.05, -5.3, 18.36], [-1.53, -4.38, 19.69], [-3.08, -3.49, 20.71], [-3.06, -1.77, 6.94], [-4.59, -2.65, 9.17], [-4.59, -0.88, 10.33], [-3.06, -1.77, 11.48], [-4.59, -2.65, 13.73], [-3.06, -1.77, 16.01], [-4.58, -0.88, 17.08], [-4.59, -2.65, 18.35], [-3.05, -1.74, 19.69], [-4.65, -0.88, 20.67], [0.01, -12.37, 6.94], [-6.12, -0.0, 9.17], [-1.53, -11.49, 10.33], [0.0, -12.37, 11.48], [-1.53, -13.25, 13.73], [-0.0, -12.37, 16.01], [-1.53, -11.49, 17.07], [-6.12, -0.01, 18.34], [0.03, -12.38, 19.63], [-1.53, -11.48, 20.55], [-4.59, -9.72, 6.94], [3.06, -10.6, 9.17], [-6.12, -8.84, 10.33], [-4.59, -9.72, 11.48], [3.06, -10.6, 13.73], [-4.59, -9.72, 16.01], [3.06, -8.84, 17.09], [3.06, -10.61, 18.42], [-4.59, -9.73, 19.7], [3.06, -8.88, 20.82], [-6.12, -7.07, 6.94], [1.53, -7.95, 9.17], [1.53, -6.19, 10.33], [-6.12, -7.07, 11.48], [1.53, -7.95, 13.73], [-6.12, -7.07, 16.01], [1.53, -6.19, 17.08], [1.54, -7.96, 18.39], [-6.12, -7.11, 19.7], [1.53, -6.19, 20.7], [-7.65, -4.42, 6.94], [0.0, -5.3, 9.17], [0.0, -3.54, 10.33], [-7.65, -4.42, 11.48], [0.0, -5.3, 13.73], [1.53, -4.42, 16.01], [-0.01, -3.53, 17.08], [-0.01, -5.29, 18.36], [1.52, -4.43, 19.64], [0.02, -3.49, 20.71], [0.01, -1.77, 6.94], [-1.53, -2.65, 9.17], [-1.53, -0.88, 10.33], [0.0, -1.77, 11.48], [-1.53, -2.65, 13.73], [-0.0, -1.77, 16.01], [-1.53, -0.88, 17.08], [-1.53, -2.63, 18.39], [-0.01, -1.74, 19.69], [-1.53, -0.85, 20.83], [3.07, -12.37, 6.94], [-3.06, -0.0, 9.17], [1.53, -11.49, 10.33], [3.06, -12.37, 11.48], [1.53, -13.25, 13.73], [3.06, -12.37, 16.01], [1.54, -11.49, 17.08], [1.55, -13.24, 18.4], [3.06, -12.35, 19.77], [1.47, -11.49, 20.81], [-3.06, -12.37, 6.94], [-9.18, -0.0, 9.17], [-4.59, -11.49, 10.33], [-3.06, -12.37, 11.48], [-4.59, -13.25, 13.73], [-3.06, -12.37, 16.01], [-4.6, -11.49, 17.08], [4.57, -13.24, 18.39], [-3.09, -12.38, 19.63], [-4.53, -11.49, 20.81], [0.75, -4.86, 33.22], [-6.14, -2.65, 33.38], [-6.13, -2.66, 30.06], [0.75, -4.87, 30.05], [0.75, -4.86, 26.84], [-6.14, -2.65, 26.76], [-6.13, -2.53, 23.64], [0.71, -4.89, 23.15], [-3.84, -4.86, 33.22], [-1.55, -2.65, 33.38], [-1.54, -2.66, 30.06], [-3.84, -4.87, 30.05], [-3.84, -4.86, 26.84], [-1.55, -2.64, 26.87], [-1.54, -2.75, 23.81], [-3.79, -4.88, 23.15], [0.75, -9.28, 33.22], [-6.14, -7.07, 33.38], [-6.13, -7.08, 30.06], [0.75, -9.28, 30.05], [0.74, -9.29, 26.82], [-6.14, -7.07, 26.86], [-6.14, -6.96, 23.79], [0.93, -9.31, 23.24], [-3.84, -9.28, 33.22], [-1.55, -7.07, 33.38], [-1.54, -7.08, 30.06], [-3.84, -9.28, 30.05], [-3.83, -9.29, 26.82], [-1.55, -7.07, 26.8], [-1.54, -7.22, 23.7], [-4.01, -9.3, 23.23], [-3.84, -0.44, 33.22], [3.05, -11.49, 33.38], [3.05, -11.49, 30.06], [-3.84, -0.45, 30.05], [-3.86, -0.43, 26.81], [3.04, -11.49, 26.93], [3.05, -11.47, 23.88], [-3.64, -0.39, 23.19], [-8.43, -0.44, 33.22], [-1.55, -11.49, 33.38], [-1.54, -11.49, 30.06], [-8.43, -0.45, 30.05], [-8.42, -0.43, 26.81], [-1.55, -11.48, 26.55], [-1.54, -11.49, 23.28], [-8.62, -0.39, 23.19]], "relaxed_positions_A": [[-1.52, -9.72, 6.94], [-3.06, -10.6, 9.17], [-3.06, -8.84, 10.33], [-1.53, -9.72, 11.48], [-3.06, -10.6, 13.73], [-1.53, -9.72, 16.01], [-3.06, -8.83, 17.09], [-3.08, -10.6, 18.36], [-1.53, -9.72, 19.64], [-3.02, -8.83, 20.72], [-3.06, -7.07, 6.94], [-4.59, -7.95, 9.17], [-4.59, -6.19, 10.33], [-3.06, -7.07, 11.48], [-4.59, -7.95, 13.73], [-3.06, -7.07, 16.01], [-4.59, -6.19, 17.09], [-4.6, -7.96, 18.38], [-3.06, -7.05, 19.69], [-4.61, -6.17, 20.72], [-4.59, -4.42, 6.94], [-6.12, -5.3, 9.17], [-6.12, -3.54, 10.33], [-4.59, -4.42, 11.48], [-6.12, -5.3, 13.73], [-4.59, -4.42, 16.01], [-6.12, -3.54, 17.08], [-6.12, -5.32, 18.36], [-4.59, -4.42, 19.65], [-6.12, -3.55, 20.66], [-6.12, -1.77, 6.94], [-7.65, -2.65, 9.17], [-7.65, -0.88, 10.33], [-6.12, -1.77, 11.48], [-7.65, -2.65, 13.73], [-6.12, -1.77, 16.01], [-7.66, -0.88, 17.08], [-7.66, -2.65, 18.35], [-6.12, -1.79, 19.6], [-7.6, -0.91, 20.69], [1.54, -9.72, 6.94], [0.0, -10.6, 9.17], [0.0, -8.84, 10.33], [1.53, -9.72, 11.48], [0.0, -10.6, 13.73], [1.53, -9.72, 16.01], [0.0, -8.83, 17.09], [0.01, -10.6, 18.36], [1.52, -9.72, 19.7], [-0.05, -8.83, 20.72], [0.01, -7.07, 6.94], [-1.53, -7.95, 9.17], [-1.53, -6.19, 10.33], [0.0, -7.07, 11.48], [-1.53, -7.95, 13.73], [0.0, -7.07, 16.01], [-1.53, -6.18, 17.09], [-1.53, -7.94, 18.37], [-0.0, -7.05, 19.7], [-1.53, -6.14, 20.74], [-1.52, -4.42, 6.94], [-3.06, -5.3, 9.17], [-3.06, -3.54, 10.33], [-1.53, -4.42, 11.48], [-3.06, -5.3, 13.73], [-1.53, -4.42, 16.01], [-3.06, -3.53, 17.09], [-3.06, -5.3, 18.37], [-1.53, -4.38, 19.69], [-3.07, -3.5, 20.72], [-3.06, -1.77, 6.94], [-4.59, -2.65, 9.17], [-4.59, -0.88, 10.33], [-3.06, -1.77, 11.48], [-4.59, -2.65, 13.73], [-3.06, -1.77, 16.01], [-4.59, -0.88, 17.08], [-4.59, -2.65, 18.35], [-3.06, -1.75, 19.68], [-4.65, -0.91, 20.69], [0.01, -12.37, 6.94], [-6.12, -0.0, 9.17], [-1.53, -11.49, 10.33], [0.0, -12.37, 11.48], [-1.53, -13.25, 13.73], [0.0, -12.37, 16.01], [-1.53, -11.48, 17.08], [-6.12, -0.01, 18.34], [0.01, -12.38, 19.66], [-1.53, -11.49, 20.64], [-4.59, -9.72, 6.94], [3.06, -10.6, 9.17], [-6.12, -8.84, 10.33], [-4.59, -9.72, 11.48], [3.06, -10.6, 13.73], [-4.59, -9.72, 16.01], [3.06, -8.84, 17.1], [3.06, -10.61, 18.41], [-4.58, -9.72, 19.7], [3.06, -8.89, 20.8], [-6.12, -7.07, 6.94], [1.53, -7.95, 9.17], [1.53, -6.19, 10.33], [-6.12, -7.07, 11.48], [1.53, -7.95, 13.73], [-6.12, -7.07, 16.01], [1.53, -6.19, 17.09], [1.54, -7.96, 18.39], [-6.12, -7.11, 19.7], [1.54, -6.17, 20.72], [-7.65, -4.42, 6.94], [0.0, -5.3, 9.17], [0.0, -3.54, 10.33], [-7.65, -4.42, 11.48], [0.0, -5.3, 13.73], [1.53, -4.42, 16.01], [-0.01, -3.53, 17.09], [-0.01, -5.3, 18.37], [1.52, -4.42, 19.65], [0.01, -3.5, 20.72], [0.01, -1.77, 6.94], [-1.53, -2.65, 9.17], [-1.53, -0.88, 10.33], [0.0, -1.77, 11.48], [-1.53, -2.65, 13.73], [0.0, -1.77, 16.01], [-1.53, -0.88, 17.09], [-1.53, -2.63, 18.38], [-0.0, -1.75, 19.68], [-1.53, -0.86, 20.8], [3.07, -12.37, 6.94], [-3.06, -0.0, 9.17], [1.53, -11.49, 10.33], [3.06, -12.37, 11.48], [1.53, -13.25, 13.73], [3.06, -12.37, 16.01], [1.53, -11.49, 17.09], [1.54, -13.25, 18.39], [3.06, -12.36, 19.74], [1.5, -11.49, 20.8], [-3.06, -12.37, 6.94], [-9.18, -0.0, 9.17], [-4.59, -11.49, 10.33], [-3.06, -12.37, 11.48], [-4.59, -13.25, 13.73], [-3.06, -12.37, 16.01], [-4.6, -11.49, 17.09], [4.58, -13.25, 18.39], [-3.07, -12.37, 19.66], [-4.56, -11.49, 20.8], [0.76, -4.88, 33.31], [-6.13, -2.68, 33.46], [-6.13, -2.68, 30.15], [0.75, -4.89, 30.13], [0.75, -4.9, 26.86], [-6.13, -2.68, 26.81], [-6.13, -2.63, 23.59], [0.63, -4.96, 23.16], [-3.84, -4.88, 33.31], [-1.54, -2.68, 33.46], [-1.54, -2.68, 30.15], [-3.84, -4.89, 30.13], [-3.84, -4.9, 26.86], [-1.54, -2.68, 26.95], [-1.54, -2.76, 23.85], [-3.71, -4.96, 23.15], [0.76, -9.3, 33.31], [-6.13, -7.09, 33.46], [-6.13, -7.1, 30.15], [0.75, -9.31, 30.13], [0.75, -9.31, 26.86], [-6.13, -7.09, 26.92], [-6.13, -6.99, 23.8], [0.94, -9.37, 23.26], [-3.84, -9.3, 33.31], [-1.54, -7.09, 33.46], [-1.54, -7.1, 30.15], [-3.84, -9.31, 30.13], [-3.83, -9.31, 26.86], [-1.54, -7.12, 26.92], [-1.54, -7.34, 23.78], [-4.02, -9.36, 23.26], [-3.84, -0.47, 33.31], [3.05, -11.51, 33.46], [3.05, -11.52, 30.15], [-3.84, -0.47, 30.13], [-3.86, -0.48, 26.86], [3.05, -11.53, 27.01], [3.05, -11.51, 23.96], [-3.64, -0.42, 23.18], [-8.43, -0.47, 33.31], [-1.54, -11.51, 33.46], [-1.54, -11.52, 30.15], [-8.43, -0.47, 30.13], [-8.41, -0.48, 26.86], [-1.54, -11.52, 26.73], [-1.54, -11.52, 23.47], [-8.62, -0.42, 23.18]], "largest_force_eV_per_A": 0.038}, "notes_on_the_results": {"warnings": ["LaSb has few states at its Fermi level, which its faces, strain or doping can therefore move, and it's calculated without spin–orbit coupling."]}, "run_times": ["structure search with the learned potential PET-MAD and D3 (198 atoms): 231 s on 16 vCPUs (Intel Xeon).", "r²SCAN+rVV10 relaxation of a slab in our DFT code, 7 runs (48 to 198 atoms): 103 to 1,051 s each on 16 vCPUs (Intel Xeon).", "r²SCAN+rVV10 single point of a slab in our DFT code, 6 runs (150 to 198 atoms): 177 to 712 s each on 60 vCPUs (AMD EPYC, Intel Xeon).", "r²SCAN+rVV10 single point of a slab in our DFT code (48 atoms): 141 s on 16 vCPUs (Intel Xeon)."]}